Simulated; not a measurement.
{"formula": "Na3LiNp2Te6", "space_group": "C2/m", "property": "Bader charges", "method": {"name": "r²SCAN+rVV10, with Bader's analysis of the density", "program": "our DFT code", "known_error": "In our tests on over 100 crystals, our DFT code's and VASP's mean charges of an element differed by 0.01 e in the median, and by about 0.3 e at most, in perchlorates, where our DFT code's match a calculation with all the electrons."}, "notes": ["A Bader charge is not an oxidation state: in a salt it's usually smaller, and in an alloy it also counts how the atoms share the space.", "Our own script averages the atoms' charges, and gives any maximum of the density on a bond between two like atoms of a non-metal or metalloid to those atoms.", "Electrons between the atoms, as in an electride, count as an atom's unless the density has a maximum there.", "The values leave out spin–orbit coupling.", "The remaining notes are on the crystal's structure and ground state.", "A partly filled 5f shell has several states in r²SCAN, and a calculation can end in one that is up to 0.1 eV per atom above the lowest, with another gap and another ranking of the magnetic orders. In our tests, r²SCAN's volumes for metals with moments on uranium, plutonium or americium ran from 6% too small to 15% too large.", "The ground state's moments on neptunium are the spins alone, without the orbital moments that spin–orbit coupling brings. The real moments on neptunium, and their order, may be quite different, and in many such metals they vanish.", "DFT can miss strong correlation in the 5f bands of neptunium, so the real states at the Fermi level may be quite different.", "r²SCAN+rVV10 can give a metal moments that are too large, or that the real one lacks, and can choose the wrong order."], "caution": "The crystal's structure or ground state is in some doubt; see the notes after the results.", "values": {"mean_charges_e": {"Na": 0.85, "Li": 0.91, "Np": 1.68, "Te": -1.14}, "mean_basin_volumes_Å3": {"Na": 10.1, "Li": 4.5, "Np": 22.4, "Te": 48.7}}, "structure": {"cell": {"a": 7.594, "b": 13.153, "c": 7.861, "beta": 108.78}, "sites": [["Na", "2a", 0, 0, 0], ["Na", "4g", 0, 0.3352, 0], ["Li", "2d", 0, 0.5, 0.5], ["Np", "4h", 0, 0.1669, 0.5], ["Te", "4i", 0.2389, 0, 0.7349], ["Te", "8j", 0.2478, 0.3304, 0.7343]], "relaxed_in": "r²SCAN+rVV10", "starting_structure": "a calculated one from the Alexandria database"}, "ground_state": {"method": "r²SCAN+rVV10", "program": "our DFT code", "energy_above_hull_meV_per_atom": 46, "magnetic_order": "ferromagnetic", "kind_of_order_is_decided_in_this_method": false}, "notes_on_the_results": {"notes": ["The remaining notes are on the crystal's structure and ground state.", "The magnetic order is undecided, since the states that were compared may fill their orbitals differently."]}, "run_times": {"this_property": ["Our DFT code, r²SCAN+rVV10 single point with Bader charges (12 atoms, 256 k-points, spin-polarised): 2.1 min on 16 vCPUs (Intel Xeon)."]}}